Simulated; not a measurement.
{"formula": "Rb4InI5", "space_group": "I4", "property": "relaxed structure and formation energy", "method": {"name": "r²SCAN+rVV10", "program": "our DFT code"}, "notes": ["The values with spin–orbit coupling rest on a further run, with no atom moved. All the others leave it out. In our tests on six compounds, our DFT code and VASP differed by 0.01 eV per atom on average in the coupling's effect on the formation energy.", "The hull is built from a list of measured and predicted phases of these elements, in the same method. Most of those were relaxed by a learned potential and then loosely by DFT, which in a few left the potential's cell as it was.", "A label such as I1 counts that element's sites, in the structure's order.", "The formation energy is relative to bcc Rb, fcc In and solid I₂.", "Our list of phases has no other structure of this formula, so none was compared.", "The gap of a halide in r²SCAN+rVV10 is typically 25 to 35% too narrow, by our tests."], "structure": {"cell": {"a": 11.413, "c": 7.242}, "sites": [["Rb", "8c", 0.0978, 0.2989, 0], ["In", "2a", 0, 0, 0.5091], ["I", "2a", 0, 0, 0.0536], ["I", "8c", 0.0972, 0.293, 0.4999]], "relaxed_in": "r²SCAN+rVV10", "before_relaxation": {"source": "a calculated one from the Alexandria database", "space_group": "I4", "cell": {"a": 11.691, "c": 7.408}, "sites": [["Rb", "8c", 0.0985, 0.299, 0], ["In", "2a", 0, 0, 0.4922], ["I", "2a", 0, 0, 0.0328], ["I", "8c", 0.0963, 0.2919, 0.5001]]}}, "values": {"formation_energy_eV_per_atom": -1.455, "energy_above_hull_meV_per_atom": 18, "cohesive_energy_eV_per_atom": 2.78, "band_gap_eV": 3.09, "gap_is_direct": false, "least_direct_gap_eV": 3.1, "density_g_per_cm3": 3.84, "volume_Å3_per_atom": 47.17, "magnetic_order": "none", "formation_energy_with_spin_orbit_eV_per_atom": -1.44, "band_gap_with_spin_orbit_eV": 3.01, "least_direct_gap_with_spin_orbit_eV": 3.01, "dimensions_of_bonding": 3, "is_polar": true, "nearest_neighbours_Å": {"In–I": 3.3, "Rb–I": 3.61}, "neighbours": {"Rb": "6 I at 3.61 to 3.68 Å [RbI₆ octahedron, angles 83 to 95°]", "In": "6 I (1 at 3.30, 4 at 3.52 and 1 at 3.94 Å)", "I1": "2 In at 3.30 and 3.94 Å and 4 Rb at 3.61 Å", "I2": "1 In at 3.52 Å and 5 Rb at 3.62 to 3.68 Å"}, "lowest_mixture_of_other_formulas": [{"formula": "RbI", "space_group": "Fm-3m", "share_of_atoms": 0.8, "formation_energy_eV_per_atom": -1.71, "structure_is_from": "the Materials Project"}, {"formula": "InI", "space_group": "Cmcm", "share_of_atoms": 0.2, "formation_energy_eV_per_atom": -0.522, "structure_is_from": "the Materials Project"}], "energy_above_that_mixture_meV_per_atom": 18}, "notes_on_the_results": {"notes": ["DFT reaches this structure both by itself and after a learned potential has taken the relaxation's first steps. No distortion of lower symmetry was looked for, except any that an order of spins or orbitals brings, so the crystal may be unstable against one.", "Through its 6 I, In shares corners with 2 In (In–I–In 180°). That count leaves out Rb.", "The relaxed crystal is itself among the listed phases, one from Alexandria.", "No moments survive from a start with parallel spins.", "The band gap is indirect, from the zone-boundary point k = (0.5, 0.5, 0.5) to the zone-boundary point k = (0.5, 0, 0.5). At their nearest, the two edges' k-points lie 0.28 Å⁻¹ apart. The least direct gap lies at the zone-boundary point k = (0.5, 0.5, 0.5). Here k is in the reciprocal axes of the conventional cell."], "on_the_method": {"known_error": "On compounds with a large volume per atom in our tests, it missed measured formation enthalpies by 0.06 eV per atom and volumes by 1.7% on average. Its competing phases and elements may have used any of our builds. Put on one zero, their energies agreed within 0.13 meV per atom in nine of ten, but about one magnetic run in fifty ended in another state."}}, "run_times": {"relaxation_and_ground_state": ["The learned potential PET-MAD, first guess at the structure, which DFT may not use (10 atoms): 11 s on 4 vCPUs (AMD EPYC).", "Our DFT code, r²SCAN+rVV10 single point, 3 runs (10 atoms, 3×3×3 k-mesh): from 13 s to 31 s (spin-polarised) on 4 vCPUs (Intel Xeon), summing to 73 s.", "Our DFT code, r²SCAN+rVV10 relaxation, 3 runs (10 atoms): from 6 s (3×3×3 k-mesh, 5 steps) to 12 s (96 k-points, 3 steps) on 16 vCPUs, summing to 25 s.", "Our DFT code, r²SCAN+rVV10 single point with band energies, 2 runs (10 atoms, 24 k-points): 11 s (bands at 30 k-points) and 16 s (bands at 38 k-points) on 16 vCPUs (Intel Xeon).", "Our DFT code, r²SCAN+rVV10+SOC single point with band energies (10 atoms, 3×3×3 k-mesh, bands at 11 k-points): 25 s on 16 vCPUs (Intel Xeon).", "Together these used 26 vCPU-minutes."]}}